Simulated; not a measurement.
{"formula": "Zr2CoRhSb2", "space_group": "Pm", "property": "Mössbauer parameters", "of": {"nucleus": "121Sb"}, "method": {"name": "r²SCAN", "program": "dft", "known_error": "In our tests its isomer shifts missed 16 measured ones by 0.5 mm/s on average, and its quadrupole couplings missed 83 measured ones of various elements, three of them Sb's, by 10% in the median."}, "notes": ["The parameters are for atoms at rest. Velocities are for the γ ray of 37.13 keV. The coupling is eQVzz, for the ground level's tabulated quadrupole moment Q of −543 mb (Stone, IAEA, INDC(NDS)-0833, 2021). A site's number counts its element's sites in the structure's order.", "The isomer shift is against InSb, from the density at the nucleus by a straight line that is fitted to the measured shifts of 16 sites. In our tests that line put InSb itself at +0.47 mm/s, and not at zero. How well it ranks similar crystals hasn't been tested.", "Spin–orbit coupling is left out, which can move the gradients at and beside Sb. In our tests it moved some heavy elements' by next to nothing, and Bi's in Bi₂Se₃ by over half.", "The remaining notes are on the crystal's structure and ground state.", "r²SCAN puts the magnetic metals Cr, Fe and Co too low in energy beside many of their compounds, so one that has been made can seem unstable, most of all where that element is among its competing phases."], "caution": "The crystal's structure or ground state is in some doubt; see the notes after the results.", "structure": {"cell": {"a": 7.583, "b": 4.37, "c": 14.507, "beta": 99.89}, "sites": [["Zr", "1a", 0, 0, 0], ["Zr", "1a", 0.2429, 0, 0.7488], ["Zr", "1a", 0.4907, 0, 0.4906], ["Zr", "1a", 0.7512, 0, 0.2493], ["Zr", "1b", 0.2388, 0.5, 0.248], ["Zr", "1b", 0.4859, 0.5, 0.9961], ["Zr", "1b", 0.7419, 0.5, 0.7458], ["Zr", "1b", 0.9916, 0.5, 0.49], ["Co", "1a", 0.0573, 0, 0.1862], ["Co", "1a", 0.3036, 0, 0.9351], ["Co", "1a", 0.8063, 0, 0.4308], ["Co", "1b", 0.3035, 0.5, 0.4303], ["Rh", "1a", 0.554, 0, 0.6821], ["Rh", "1b", 0.0547, 0.5, 0.6829], ["Rh", "1b", 0.5566, 0.5, 0.1851], ["Rh", "1b", 0.8063, 0.5, 0.9353], ["Sb", "1a", 0.1195, 0, 0.3706], ["Sb", "1a", 0.3625, 0, 0.1212], ["Sb", "1a", 0.6112, 0, 0.8736], ["Sb", "1a", 0.8658, 0, 0.614], ["Sb", "1b", 0.1235, 0.5, 0.8738], ["Sb", "1b", 0.3642, 0.5, 0.614], ["Sb", "1b", 0.6186, 0.5, 0.3738], ["Sb", "1b", 0.8756, 0.5, 0.1249]], "relaxed_in": "r²SCAN", "starting_structure": "a calculated one from the Open Quantum Materials Database"}, "values": {"sites": {"Sb1": {"isomer_shift_mm_per_s": 2.77, "quadrupole_coupling_mm_per_s": 0.64, "Vzz_1e21_V_per_m2": -1.47, "asymmetry": 0.18, "Vzz_axis": "at 14° to its shortest bond (to Co)"}, "Sb2": {"isomer_shift_mm_per_s": 2.64, "quadrupole_coupling_mm_per_s": -1.01, "Vzz_1e21_V_per_m2": 2.3, "asymmetry": 0.52, "Vzz_axis": "at 50° to its shortest bond (to Co)"}, "Sb3": {"isomer_shift_mm_per_s": 2.6, "quadrupole_coupling_mm_per_s": 0.84, "Vzz_1e21_V_per_m2": -1.91, "asymmetry": 0.35, "Vzz_axis": "along b"}, "Sb4": {"isomer_shift_mm_per_s": 2.59, "quadrupole_coupling_mm_per_s": 0.32, "Vzz_1e21_V_per_m2": -0.72, "asymmetry": 0.53, "Vzz_axis": "along b"}, "Sb5": {"isomer_shift_mm_per_s": 2.67, "quadrupole_coupling_mm_per_s": 0.7, "Vzz_1e21_V_per_m2": -1.6, "asymmetry": 0.65, "Vzz_axis": "towards a neighbouring Rh"}, "Sb6": {"isomer_shift_mm_per_s": 2.58, "quadrupole_coupling_mm_per_s": -0.58, "Vzz_1e21_V_per_m2": 1.33, "asymmetry": 0.46, "Vzz_axis": "towards a neighbouring Co"}, "Sb7": {"isomer_shift_mm_per_s": 2.7, "quadrupole_coupling_mm_per_s": 1.28, "Vzz_1e21_V_per_m2": -2.91, "asymmetry": 0.16, "Vzz_axis": "along c (towards a neighbouring Rh)"}, "Sb8": {"isomer_shift_mm_per_s": 2.65, "quadrupole_coupling_mm_per_s": 0.97, "Vzz_1e21_V_per_m2": -2.21, "asymmetry": 0.41, "Vzz_axis": "at 88° to its shortest bond (to Co)"}}, "mean_isomer_shift_mm_per_s": 2.65}, "ground_state": {"method": "r²SCAN", "program": "dft", "energy_above_hull_meV_per_atom": 12, "magnetic_order": "none"}, "notes_on_the_results": {"notes": ["By Löwdin's projections, Sb2's valence shell holds 1.50 s and 3.73 p electrons, of which the p orbital along the axis of Vzz holds 1.24 electrons, and the two across it 1.25 each on average; Sb7's valence shell holds 1.50 s and 3.75 p electrons, of which the p orbital along the axis of Vzz holds 1.26 electrons, and the two across it 1.25 each on average; Sb8's valence shell holds 1.50 s and 3.74 p electrons, of which the p orbital along the axis of Vzz holds 1.25 electrons, and the two across it 1.24 each on average. These counts move charge from anions to cations, so they compare only between sites with like neighbours, and to about 0.03 electron. In our tests an imbalance of under 0.2 electron followed the gradient poorly. In a few test crystals an s electron was worth about −19 mm/s of shift, and a p electron +1.", "The remaining notes are on the crystal's structure and ground state.", "Without spin–orbit coupling, a narrow gap in r²SCAN of a compound of Sb, Te, Hg or Tl can be too wide as well as too narrow."]}, "run_times": {"this_property": ["r²SCAN single point with electric field gradients (24 atoms, 80 k-points): 58 s on 16 vCPUs (AMD EPYC).", "r²SCAN single point (24 atoms, 80 k-points): 68 s on 16 vCPUs (AMD EPYC).", "Together these used 34 vCPU-minutes."]}}